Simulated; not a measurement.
{"formula": "CdZn3Se4", "space_group": "P-4m2", "property": "spin–orbit splittings at the band edges", "method": {"name": "r²SCAN with spin–orbit coupling", "program": "dft", "known_error": "In our tests on 11 semiconductors with no atom heavier than tellurium, r²SCAN's split-off energies were typically 5% under the measured ones (in Carrier and Wei, arXiv:cond-mat/0403409), while its gaps are usually too narrow, and its spin splittings have had only one test against measurement (Sakano et al., arXiv:1205.3005)."}, "notes": ["The bands, and so the gap, were made self-consistent with spin–orbit coupling, with no atom moved.", "The remaining notes are on the crystal's structure and ground state.", "The gap in r²SCAN+rVV10 is typically 20 to 30% too narrow, by our tests."], "structure": {"cell": {"a": 4.051, "c": 11.604}, "sites": [["Cd", "1a", 0, 0, 0], ["Zn", "1d", 0, 0, 0.5], ["Zn", "2f", 0.5, 0.5, 0.2616], ["Se", "2g", 0, 0.5, 0.1432], ["Se", "2g", 0, 0.5, 0.6192]], "relaxed_in": "r²SCAN+rVV10", "starting_structure": "a calculated one from the Alexandria database"}, "values": {"r²SCAN_gap_without_the_coupling_eV": 1.59, "r²SCAN_gap_with_the_coupling_eV": 1.47, "valence_top_at": "Γ", "conduction_bottom_at": "Γ", "valence_split_off_energy_eV": 0.36, "valence_spin_splitting_meV": 0, "valence_spin_splitting_coefficient_α_eV_Å": "under 0.05", "conduction_spin_splitting_meV": 0, "conduction_spin_splitting_coefficient_α_eV_Å": "under 0.05"}, "measured": ["Measured on Zn3CdSe4 (alloy, F-43m): band gap 2.46 eV (film, 15 K, photoluminescence)."], "ground_state": {"method": "r²SCAN+rVV10", "program": "dft", "energy_above_hull_meV_per_atom": 10, "magnetic_order": "none"}, "notes_on_the_results": {"notes": ["Without the coupling, the valence edge at Γ has three levels within 106 meV. With it, the second pair of levels there lies 60 meV lower than the first, and the third 405 meV lower. That fits one threefold level which the crystal field has split, with a split-off energy of 364 meV, though the levels' orbitals weren't examined.", "Without the coupling, the conduction edge isn't a threefold level that lies clear of the other bands, so it gets no split-off energy.", "Spins at the valence edge: the band's two branches lie within 1 meV of each other. Near Γ they have no splitting that is linear in k, or one with a coefficient under 0.05 eV Å.", "Spins at the conduction edge: the band's two branches lie within 1 meV of each other. Near Γ they have no splitting that is linear in k, or one with a coefficient under 0.05 eV Å."]}, "run_times": {"this_property": ["r²SCAN single point, 2 runs (8 atoms): 9 s (50 k-points) and 14 s (196 k-points) on 4 vCPUs (AMD EPYC).", "r²SCAN single point with band energies, 2 runs (8 atoms, 50 k-points): 7 s (bands at 3 k-points) and 16 s (bands at 58 k-points) on 4 vCPUs (AMD EPYC).", "r²SCAN+SOC single point with band energies (8 atoms, 50 k-points, with a search for the band edges over many further k-points): 20 s on 16 vCPUs (AMD EPYC).", "Together these used 8.4 vCPU-minutes."]}}